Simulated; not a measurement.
{"formula": "Sc8CoAu2", "space_group": "C2/m", "property": "electric field gradients and quadrupole couplings", "method": {"name": "r²SCAN", "program": "dft", "known_error": "These runs use the DFT code's usual PAW data, as the ground state did."}, "notes": ["The gradients are for atoms at rest. Vzz is the tensor's principal value of largest size. A coupling is the size of eQVzz/h, for the isotope's tabulated quadrupole moment Q (Stone, IAEA, INDC(NDS)-0833, 2021). A site's number counts its element's sites in the structure's order.", "Spin–orbit coupling is left out, which can move the gradients at and beside Au. In our tests it moved some heavy elements' by next to nothing, and Bi's in Bi₂Se₃ by over half.", "The gradients are those of the magnetic state, whose order, uneven filling of the orbitals or slight distortion can give a site a gradient or an asymmetry that the structure's symmetry forbids. Where it makes a site's atoms differ, the largest is given. An NQR line leaves out the hyperfine field of that order, which would split it.", "The remaining notes are on the crystal's structure and ground state.", "r²SCAN puts the magnetic metals Cr, Fe and Co too low in energy beside many of their compounds, so one that has been made can seem unstable, most of all where that element is among its competing phases.", "r²SCAN can give a metal moments that are too large, or that the real one lacks, and can choose the wrong order."], "caution": "Some of these results are doubtful; see the notes after them.", "structure": {"cell": {"a": 15.944, "b": 4.794, "c": 6.367, "beta": 109.05}, "sites": [["Sc", "4i", 0.0947, 0, 0.4355], ["Sc", "4i", 0.1593, 0, 0.9581], ["Sc", "4i", 0.3024, 0, 0.7095], ["Sc", "4i", 0.4746, 0, 0.2086], ["Co", "2a", 0, 0, 0], ["Au", "4i", 0.3169, 0, 0.2981]], "relaxed_in": "r²SCAN", "starting_structure": "a guess, made by putting other elements into a known structure and scaling its cell"}, "values": {"sites": {"Sc1": {"Vzz_1e21_V_per_m2": -2.37, "asymmetry": 0.82, "isotope": "45Sc", "quadrupole_coupling_size_MHz": 12.6, "highest_NQR_line_MHz": 2.5}, "Sc2": {"Vzz_1e21_V_per_m2": -1.91, "asymmetry": 0.25, "isotope": "45Sc", "quadrupole_coupling_size_MHz": 10.2, "highest_NQR_line_MHz": 2.17}, "Sc3": {"Vzz_1e21_V_per_m2": -1.4, "asymmetry": 0.19, "isotope": "45Sc", "quadrupole_coupling_size_MHz": 7.44, "highest_NQR_line_MHz": 1.59}, "Sc4": {"Vzz_1e21_V_per_m2": 2.35, "asymmetry": 0.63, "isotope": "45Sc", "quadrupole_coupling_size_MHz": 12.5, "highest_NQR_line_MHz": 2.57}, "Co": {"Vzz_1e21_V_per_m2": -2.96, "asymmetry": 0.5, "isotope": "59Co", "quadrupole_coupling_size_MHz": 30.0, "highest_NQR_line_MHz": 6.27}, "Au": {"Vzz_1e21_V_per_m2": -20.3, "asymmetry": 0.5, "Vzz_axis": "along b", "isotope": "197Au", "quadrupole_coupling_size_MHz": 269, "highest_NQR_line_MHz": 140}}}, "ground_state": {"method": "r²SCAN", "program": "dft", "energy_above_hull_meV_per_atom": 8, "magnetic_order": "ferromagnetic"}, "notes_on_the_results": {"notes": ["By Löwdin's projections in the DFT code, Au's d orbitals hold 9.49 electrons, and dxy + dx²−y² − (dxz + dyz)/2 − dz² is +0.01, with z along the axis of Vzz. These counts move charge from anions to cations, so they compare only between sites with like neighbours, and to about 0.03 electron. A positive imbalance makes Vzz more positive, but uneven p orbitals, which aren't counted, often outweigh it.", "The gradient at Au is less sure than the known error says. Those of linear gold(I) were 11 to 38% too small, and those of square-planar gold(III) up to 1.9 mm/s off, most of all where the measured one is near zero.", "At Sc1, Sc2, Sc3, Sc4 and Co, a coarser mesh of k-points may change the gradient by up to a quarter, or by 0.04 × 10²¹ V/m² where it is small.", "Where the asymmetry is near 1, Vzz's sign and axis say little."]}, "run_times": {"this_property": ["r²SCAN single point with electric field gradients (11 atoms, 960 k-points, spin-polarised): 5.2 min on 16 vCPUs (Intel Xeon).", "r²SCAN single point with electric field gradients on a coarser k-mesh as a check (11 atoms, 432 k-points, spin-polarised): 1.7 min on 16 vCPUs (Intel Xeon).", "r²SCAN single point (11 atoms, 512 k-points, spin-polarised): 98 s on 16 vCPUs (AMD EPYC).", "Together these used 2.3 vCPU-hours."]}}